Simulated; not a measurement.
{"formula": "La8As4PS3", "space_group": "R-3m", "property": "orbital make-up of the electronic states", "method": {"name": "r²SCAN+rVV10, with Löwdin's projections of the states", "program": "our DFT code", "known_error": "In our tests on 61 crystals, our DFT code and VASP agreed within 0.05 eV on a centre and 1 point on a share nine times in ten, but another choice of orbitals often changes a share by 10 to 60% of itself, and typically moves a centre by 0.1 eV, or by 0.3 for an early metal's d and 0.7 for a metal's p."}, "notes": ["Our DFT code projects the states on free atoms' orbitals, made orthogonal by Löwdin's method, and our own script averages over energy, so counts and shares are approximate.", "A shell's centre is the mean energy of the middle 80% of its filled states, over all its element's atoms, and its marks are the means around their 10% and 90% points. Its count includes its share of the bonds, so a formally empty shell has one too.", "Energies are from the Fermi level, and states are counted down to −12 eV, or −17 for La 5d, As 4s, As 4p, P 3p and S 3p. A shell may have gaps between its marks, so its centre is a mean and needn't be a level. Weight in a distant band can pull a mark far out, and the centre too.", "Densities of states are of both spins, and are converged to about 5%, except beside narrow peaks and in dips. Those at the Fermi level are averaged over about 0.1 eV, so beside a steep edge they take in its tail.", "The rest of the states lies in shells that aren't named, such as most elements' outer s, or in no orbital, as between the atoms. Most metals' empty p shells aren't projected on, so their neighbours' counts and shares take in part of that weight.", "The d shell of La is wide enough to take in part of the neighbours' states, so its weight in the filled states and at the Fermi level can be too high.", "The f shell of La is empty in the free atom, so its count is mixed in from other states, and its weight in the filled states and at the Fermi level depends much on the projection."], "values": {"filled_shells": {"La 5d": {"electrons_per_atom": 2.0, "centre_eV": null, "lower_mark_eV": null, "upper_mark_eV": -0.7}, "La 4f": {"electrons_per_atom": 0.2, "centre_eV": -2.3, "lower_mark_eV": -5.2, "upper_mark_eV": -0.3}, "As 4s": {"electrons_per_atom": 1.5, "centre_eV": -10.42, "lower_mark_eV": -10.5, "upper_mark_eV": -10.2}, "As 4p": {"electrons_per_atom": 3.7, "centre_eV": -2.43, "lower_mark_eV": -3.3, "upper_mark_eV": -1.9}, "P 3p": {"electrons_per_atom": 3.8, "centre_eV": -2.57, "lower_mark_eV": -3.2, "upper_mark_eV": -1.7}, "S 3p": {"electrons_per_atom": 4.6, "centre_eV": -4.38, "lower_mark_eV": -4.8, "upper_mark_eV": -3.4}}, "states_at_the_fermi_level_per_eV_per_atom": 0.34, "mean_states_per_eV_per_atom_in_ranges_from_the_fermi_level": {"−1.5 to 0 eV": 0.13, "−0.3 to 0 eV": 0.29, "0 to 0.3 eV": 0.38, "0 to 1.5 eV": 0.66}, "shares_at_the_fermi_level_percent": {"La 5d": 74, "La 4f": 12, "As 4p": 6, "S 3p": 3, "P 3p": 1, "the rest": 4}, "states_at_the_fermi_level_per_eV_per_atom_of_its_element": {"La 5d": 0.51, "La 4f": 0.083, "As 4s": 0.001, "As 4p": 0.078, "P 3p": 0.078, "S 3p": 0.047}}, "structure": {"cell": {"a": 8.562, "c": 20.878}, "sites": [["La", "6c", 0, 0, 0.2499], ["La", "18h", 0.1655, 0.8345, 0.5824], ["As", "3a", 0, 0, 0], ["As", "9e", 0.5, 0, 0], ["P", "3b", 0, 0, 0.5], ["S", "9d", 0.5, 0, 0.5]], "relaxed_in": "r²SCAN+rVV10", "starting_structure": "a calculated one from the Alexandria database"}, "ground_state": {"method": "r²SCAN+rVV10", "program": "our DFT code", "energy_above_hull_meV_per_atom": 5, "magnetic_order": "none"}, "notes_on_the_results": {"notes": ["Part of La 5d lies far down, among the s bands, which pull its lower mark down to −8.7 eV, and can pull its centre too, which comes out at −3.13 eV, so neither is given as a value.", "Within 1.5 eV of the Fermi level the density of states, per eV and atom and averaged over about 0.1 eV, is highest (1.21) at the upper end of that range. Within 1.5 eV of the Fermi level it is lowest (0.007) at −1.20 eV."]}, "run_times": {"this_property": ["Our DFT code, r²SCAN+rVV10 single point with density of states (16 atoms, 5×5×5 k-mesh, 10×10×10 k-mesh for the density of states): 47 s on 16 vCPUs (AMD EPYC)."]}}